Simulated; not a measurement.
{"material": "amorphous SiO₂/largely crystalline HfO₂ with an oxide layer of 75% V and 25% Nb", "family": "dipole layers between amorphous silica and largely crystalline hafnia", "design": {"dopant": "V", "codopant": "Nb", "share": 25}, "added_cations_1e14_per_cm2": {"Nb": 1.81, "V": 5.44}, "method": "Learned potentials made this structure. NEP89 quenched the two films, and PET-MAD relaxed them, and then, with every mass set to 25 u, melted the middle of the stack at 5000 K, held it at 3200 K for 4.5 ps, cooled it to 1400 K in 9 ps and then to 100 K, and relaxed it. r²SCAN at 500 eV (PAW, Γ point, dipole correction) then relaxed it for up to 12 steps, towards 0.12 eV/Å. Atoms tagged 0 stayed where the potentials put them, and those tagged 2 moved as one body. The undoped stacks' and crystalline oxides' values were calculated beforehand in the DFT code, with the same PAW files. A threshold shift is the vacuum step of a blank, which is the same stack with a layer of HfO₂, less this stack's.", "check_against_measurements": "This method missed its check: for six elements, differences between mean shifts were 0.32 V off, where 0.25 was allowed and predicting no change gives 0.44. That supports a large change's direction, and not its size. The other quantities are unchecked. No measured shift was compared for Nb. No measured shift was compared for V.", "limits": "There is no silicon channel, gate metal or fixed charge, and the layer was put at the interface by hand. The potentials have no explicit long-range electrostatics. PET-MAD's energies favour large dipoles more than r²SCAN's do, so it probably exaggerates differences between layers. The slab's free faces can set its gap. The melt's height is fixed by an assumed volume for each oxide, which the added thickness mostly repeats.", "note": "This is one small glass. Its step scatters from glass to glass by 0.6 to 1.2 V, depending on the layer, so only the mean of many is a prediction. A state's shares are as the DFT code divides it among the atoms, and another division would give other shares.", "zero_of_the_shifts": "The blank only adds HfO₂ to HfO₂, which should shift nothing, yet its vacuum step lies 0.26 ± 0.05 V from that of the stack with no layer, for an unknown cause. So the zero of these shifts is unsure by about that much, and those from the blank were mostly more negative than the measured ones.", "threshold_shift_of_all_cells_V": {"mean": -0.271, "standard_error": 0.072, "cells": 125, "mean_from_the_stack_with_no_layer": -0.012}, "r2SCAN": {"vacuum_step_hafnia_less_silica_eV": -2.133, "slab_gap_eV": 1.937, "highest_filled_state_shares": {"O": 0.96, "Si": 0.03, "Hf": 0.01, "V": 0.01, "Nb": 0.0}, "lowest_empty_state_shares": {"O": 0.21, "Si": 0.0, "Hf": 0.03, "V": 0.76, "Nb": 0.0}, "threshold_shift_V": 0.525, "largest_force_left_eV_per_angstrom": 0.319, "dopants": {"Nb": {"effective_coordination_number": 4.52, "oxygen_bond_angstrom": 1.898, "share_of_its_oxygens_on_Si": 0.22, "share_of_its_oxygens_on_Hf": 0.56}, "V": {"effective_coordination_number": 3.74, "oxygen_bond_angstrom": 1.721, "share_of_its_oxygens_on_Si": 0.25, "share_of_its_oxygens_on_Hf": 0.46}}, "Si_O_Si_bridges": 42, "oxygens_on_one_Si": 12, "O_O_bonds": 0}, "structure_from_the_learned_potentials": {"cell_angstrom": [10.5, 10.5, 30.0], "elements": "O O O Si O Si O Si O O O Si Si O Si O Si O O Si O O O Si Si O O O Si Si O Si O Si O Si O Si O Si O O Si O Si O O O O Si O O O O O O O O O O Si O Si O Si O O O O O Si O Hf Hf O Hf O O O O O O Hf O Hf Hf O Hf O Hf O O O O O Hf Hf Hf O O Hf O Hf O O O O Hf Hf O O O Hf O O O Hf O O Hf O O O Hf O O O O O O Hf O Hf O O O Hf O O Hf O O Hf O O O O V O O O O Nb O O O O V O O O O O O O Nb V O V V O V", "tags": "1110100110100011111010010000001110010101011001001011010100111100100011102221121221221211112211121112121211212121221211222122212121112122121212211111111111111111111111111111", "positions_angstrom": [[2.489, 5.991, 10.041], [3.758, 10.456, 12.302], [4.649, 0.078, 9.86], [3.048, 6.274, 8.53], [6.594, 7.935, 10.044], [3.704, 4.766, 6.065], [3.866, 1.414, 7.575], [3.663, 9.719, 10.851], [7.826, 10.156, 14.579], [5.513, 8.206, 5.45], [8.551, 6.854, 11.519], [8.765, 9.824, 6.383], [5.03, 0.634, 8.392], [2.208, 0.648, 5.626], [8.676, 9.412, 15.772], [1.431, 0.645, 14.522], [5.628, 7.047, 9.089], [8.59, 0.076, 16.935], [8.346, 1.554, 9.925], [8.962, 6.721, 6.574], [7.381, 2.86, 15.069], [8.94, 5.704, 7.854], [10.147, 10.12, 5.538], [1.108, 10.105, 15.769], [7.987, 1.631, 8.369], [7.657, 6.452, 5.603], [0.04, 3.918, 9.011], [5.44, 9.821, 7.5], [5.764, 9.775, 5.893], [8.961, 4.293, 8.65], [8.089, 7.985, 16.224], [4.563, 0.995, 13.222], [1.304, 1.552, 8.952], [3.611, 1.467, 5.975], [2.461, 5.691, 5.462], [7.123, 7.625, 11.571], [8.666, 0.412, 7.572], [9.464, 0.938, 10.897], [1.766, 6.825, 7.708], [1.092, 10.44, 9.157], [6.324, 6.992, 7.647], [8.373, 4.597, 10.136], [1.765, 5.058, 11.208], [6.371, 1.542, 8.442], [6.106, 6.777, 6.042], [8.781, 0.596, 12.313], [8.414, 3.063, 7.72], [5.112, 5.533, 5.639], [2.228, 9.798, 10.106], [1.471, 6.856, 6.1], [7.229, 9.067, 12.258], [10.224, 10.254, 10.057], [4.819, 0.511, 5.298], [3.594, 2.333, 13.071], [8.879, 8.308, 6.979], [2.038, 3.562, 10.628], [3.632, 4.993, 7.685], [3.628, 3.132, 5.652], [6.777, 9.448, 19.07], [0.003, 2.15, 11.119], [7.479, 10.438, 13.018], [5.266, 5.726, 9.984], [1.202, 9.896, 6.045], [1.726, 8.403, 5.565], [9.05, 5.31, 11.457], [1.096, 9.805, 7.649], [4.09, 7.516, 8.728], [7.354, 10.024, 5.566], [8.52, 4.504, 12.78], [2.752, 5.405, 12.432], [0.842, 2.796, 9.879], [10.402, 6.494, 5.832], [4.108, 9.42, 24.268], [9.365, 9.416, 24.28], [5.255, 0.668, 24.702], [2.935, 9.289, 20.637], [1.768, 4.181, 21.02], [0.329, 2.416, 22.883], [8.489, 5.103, 16.854], [5.58, 5.919, 22.883], [5.251, 4.17, 24.697], [0.695, 2.325, 18.886], [4.104, 5.917, 24.267], [8.111, 2.416, 22.697], [5.45, 0.493, 18.933], [1.446, 0.668, 23.165], [6.977, 4.251, 21.064], [4.354, 6.334, 11.656], [0.702, 4.404, 17.39], [8.228, 5.779, 20.526], [0.332, 9.417, 22.885], [8.106, 5.919, 22.696], [1.486, 0.422, 20.951], [9.867, 8.935, 19.764], [7.956, 2.547, 18.25], [1.441, 7.666, 23.161], [4.088, 5.0, 17.544], [3.672, 2.77, 20.501], [10.134, 6.27, 20.004], [2.815, 0.672, 24.641], [0.397, 0.252, 19.318], [0.008, 7.662, 24.695], [3.264, 5.989, 20.675], [5.25, 7.668, 24.698], [4.36, 7.844, 20.556], [9.271, 3.927, 20.158], [8.069, 0.668, 24.658], [5.84, 7.519, 19.05], [4.105, 2.417, 24.27], [9.863, 2.394, 16.068], [2.854, 5.914, 22.678], [4.721, 5.801, 19.231], [1.442, 4.166, 23.163], [2.86, 9.428, 22.68], [5.642, 2.378, 19.58], [5.586, 9.42, 22.888], [7.715, 2.496, 20.373], [5.794, 6.261, 17.117], [2.811, 4.169, 24.636], [9.363, 2.413, 24.28], [0.326, 5.914, 22.88], [0.173, 7.46, 17.631], [8.066, 7.668, 24.653], [6.696, 4.168, 23.179], [0.008, 4.164, 24.698], [4.024, 0.48, 20.29], [2.858, 2.415, 22.679], [2.474, 2.74, 15.798], [2.812, 7.67, 24.63], [1.955, 6.148, 19.08], [8.119, 9.553, 20.585], [4.889, 3.437, 16.466], [9.36, 5.914, 24.279], [6.829, 0.649, 21.029], [8.065, 4.167, 24.653], [8.115, 9.425, 22.697], [0.594, 4.461, 19.45], [0.012, 0.665, 24.7], [1.786, 7.624, 21.126], [6.7, 0.669, 23.182], [7.139, 7.655, 21.0], [5.585, 2.418, 22.889], [6.695, 7.669, 23.18], [4.334, 4.323, 21.265], [7.575, 6.52, 18.806], [3.794, 1.119, 17.637], [3.19, 6.455, 16.564], [4.644, 1.748, 16.354], [1.012, 3.182, 13.56], [4.725, 8.216, 15.158], [6.09, 6.755, 12.448], [10.243, 9.33, 15.37], [0.94, 2.653, 17.0], [3.958, 8.194, 11.267], [7.031, 5.736, 14.869], [9.146, 0.859, 20.127], [1.757, 9.111, 18.99], [7.482, 6.286, 16.519], [0.918, 0.484, 17.156], [3.091, 3.664, 18.766], [4.406, 0.825, 14.862], [5.821, 4.079, 13.152], [6.155, 1.087, 16.935], [2.328, 9.09, 15.973], [6.158, 0.912, 12.92], [8.067, 1.898, 16.587], [0.676, 7.56, 19.112], [0.182, 5.339, 11.427], [7.19, 4.271, 13.939], [3.75, 8.12, 16.397], [4.589, 8.763, 17.88], [2.132, 2.228, 14.097]]}, "structure_after_r2SCAN": {"cell_angstrom": [10.5, 10.5, 30.0], "elements": "O O O Si O Si O Si O O O Si Si O Si O Si O O Si O O O Si Si O O O Si Si O Si O Si O Si O Si O Si O O Si O Si O O O O Si O O O O O O O O O O Si O Si O Si O O O O O Si O Hf Hf O Hf O O O O O O Hf O Hf Hf O Hf O Hf O O O O O Hf Hf Hf O O Hf O Hf O O O O Hf Hf O O O Hf O O O Hf O O Hf O O O Hf O O O O O O Hf O Hf O O O Hf O O Hf O O Hf O O O O V O O O O Nb O O O O V O O O O O O O Nb V O V V O V", "tags": "1110100110100011111010010000001110010101011001001011010100111100100011102221121221221211112211121112121211212121221211222122212121112122121212211111111111111111111111111111", "positions_angstrom": [[2.468, 6.048, 10.006], [3.698, 10.518, 12.267], [4.649, 0.086, 9.86], [3.048, 6.274, 8.53], [6.633, 8.087, 9.897], [3.704, 4.766, 6.065], [3.866, 1.414, 7.575], [3.675, 9.701, 10.842], [7.667, 10.216, 14.38], [5.513, 8.206, 5.45], [8.697, 7.04, 11.267], [8.765, 9.824, 6.383], [5.03, 0.634, 8.392], [2.208, 0.648, 5.626], [8.592, 9.772, 15.629], [1.33, 0.92, 14.273], [5.632, 7.109, 9.09], [8.498, 0.606, 16.618], [8.396, 1.619, 9.916], [8.962, 6.721, 6.574], [7.26, 3.394, 14.923], [8.94, 5.704, 7.854], [10.147, 10.12, 5.538], [1.024, 10.496, 15.603], [7.987, 1.631, 8.369], [7.657, 6.452, 5.603], [0.04, 3.918, 9.011], [5.44, 9.821, 7.5], [5.764, 9.775, 5.893], [8.961, 4.293, 8.65], [8.033, 8.417, 16.289], [4.546, 1.095, 13.098], [1.375, 1.57, 8.971], [3.611, 1.467, 5.975], [2.461, 5.691, 5.462], [7.302, 7.883, 11.369], [8.666, 0.412, 7.572], [9.524, 1.053, 10.908], [1.766, 6.825, 7.708], [1.12, 10.455, 9.16], [6.324, 6.992, 7.647], [8.407, 4.648, 10.13], [1.855, 5.147, 11.205], [6.371, 1.542, 8.442], [6.106, 6.777, 6.042], [8.841, 0.916, 12.37], [8.414, 3.063, 7.72], [5.112, 5.533, 5.639], [2.246, 9.751, 10.08], [1.471, 6.856, 6.1], [7.513, 9.398, 11.848], [10.264, 10.332, 10.1], [4.819, 0.511, 5.298], [3.648, 2.48, 12.889], [8.879, 8.308, 6.979], [2.104, 3.642, 10.605], [3.632, 4.993, 7.685], [3.628, 3.132, 5.652], [6.732, 10.275, 18.908], [0.1, 2.228, 11.123], [7.498, 10.643, 12.833], [5.369, 5.846, 10.109], [1.202, 9.896, 6.045], [1.726, 8.403, 5.565], [9.132, 5.478, 11.342], [1.096, 9.805, 7.649], [4.09, 7.516, 8.728], [7.354, 10.024, 5.566], [8.472, 4.76, 12.672], [2.847, 5.501, 12.42], [0.919, 2.852, 9.862], [10.402, 6.494, 5.832], [4.183, 10.278, 24.056], [9.44, 10.274, 24.068], [5.329, 1.525, 24.49], [2.991, 10.186, 20.438], [1.776, 5.033, 20.794], [0.403, 3.273, 22.671], [8.825, 5.607, 17.033], [5.655, 6.777, 22.671], [5.326, 5.028, 24.485], [0.687, 3.019, 18.553], [4.179, 6.775, 24.055], [8.185, 3.274, 22.485], [5.615, 1.499, 18.858], [1.52, 1.525, 22.953], [7.104, 5.088, 20.878], [4.606, 6.382, 11.856], [1.042, 4.991, 17.019], [8.313, 6.596, 20.317], [0.406, 10.275, 22.672], [8.181, 6.777, 22.484], [1.566, 1.268, 20.723], [9.883, 9.705, 19.526], [7.856, 2.946, 18.142], [1.515, 8.524, 22.949], [4.2, 5.48, 17.332], [3.763, 3.607, 20.415], [10.2, 7.008, 19.73], [2.889, 1.53, 24.428], [0.438, 1.007, 19.104], [0.082, 8.52, 24.483], [3.312, 6.831, 20.421], [5.325, 8.526, 24.486], [4.41, 8.722, 20.291], [9.363, 4.703, 19.845], [8.143, 1.526, 24.446], [5.844, 8.367, 18.856], [4.18, 3.275, 24.058], [9.736, 3.056, 15.899], [2.928, 6.772, 22.466], [4.71, 6.654, 18.899], [1.517, 5.023, 22.95], [2.934, 10.286, 22.468], [5.665, 3.364, 19.473], [5.66, 10.278, 22.676], [7.88, 3.338, 20.211], [6.101, 5.945, 16.824], [2.886, 5.027, 24.424], [9.437, 3.271, 24.067], [0.4, 6.772, 22.667], [0.23, 8.226, 17.43], [8.14, 8.526, 24.441], [6.771, 5.026, 22.967], [0.082, 5.022, 24.485], [4.171, 1.332, 20.205], [2.933, 3.273, 22.467], [2.49, 2.852, 15.569], [2.886, 8.527, 24.418], [1.988, 6.933, 18.83], [8.163, 10.364, 20.367], [4.67, 3.776, 16.21], [9.435, 6.772, 24.066], [6.897, 1.51, 20.797], [8.139, 5.025, 24.441], [8.189, 10.283, 22.485], [0.73, 5.192, 19.109], [0.087, 1.522, 24.488], [1.859, 8.466, 20.907], [6.775, 1.527, 22.97], [7.263, 8.47, 20.79], [5.66, 3.276, 22.677], [6.77, 8.526, 22.968], [4.391, 5.236, 21.072], [7.477, 7.205, 18.594], [3.812, 1.569, 17.627], [3.318, 6.798, 16.195], [4.468, 2.105, 16.174], [1.046, 3.489, 13.45], [4.511, 8.505, 14.536], [6.362, 7.154, 12.435], [10.162, 9.699, 15.242], [0.909, 3.223, 16.656], [4.056, 8.207, 11.289], [7.567, 6.191, 14.779], [9.262, 1.631, 20.037], [1.821, 9.904, 18.808], [7.672, 6.632, 16.602], [0.813, 1.024, 16.896], [3.1, 4.367, 18.675], [4.395, 1.007, 14.755], [5.658, 4.875, 13.175], [6.092, 1.659, 16.748], [2.269, 9.501, 15.848], [6.128, 1.044, 12.74], [7.974, 2.418, 16.398], [0.74, 8.334, 18.907], [0.25, 5.414, 11.418], [7.177, 4.837, 13.834], [3.729, 8.474, 15.91], [4.849, 8.926, 17.214], [2.134, 2.43, 13.846]]}, "run_times": ["melt and quench of 2 cells with the learned potential PET-MAD, 64 runs (172 atoms): 3,737 to 7,446 s each on 4 vCPUs (AMD EPYC, Intel Xeon).", "r²SCAN relaxation, 128 runs (172 atoms): 113 to 1,363 s each on 16 vCPUs (AMD EPYC, Intel Xeon).", "HSE06 single point, 4 runs (172 atoms): 660 to 1,230 s each on 16 vCPUs (AMD EPYC, Intel Xeon)."]}